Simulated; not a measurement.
{"formula": "Zr2AgZn2", "space_group": "P4/mbm", "property": "plasma frequency and Fermi velocity", "method": {"name": "r²SCAN", "program": "The DFT code and BoltzTraP2 26.3.1", "known_error": "In our tests on 28 metals, its plasma frequencies missed the measured ones by 13% in the median and were mostly too high, most of all in the magnets Fe and FeSn, at 1.7 and 2.6 times the measured."}, "notes": ["BoltzTraP2 interpolated the bands from 740 irreducible k-points. The sums over the Fermi surface are at 300 K, without spin–orbit coupling. The plasma frequency is Drude's, unscreened. All electrons are taken to have one mean free path λ, which isn't calculated. Correlations that make electrons heavier are left out."], "values": {"plasma_frequency_eV": 2.77, "rms_fermi_velocity_1e5_m_per_s": 2.96, "resistivity_times_mean_free_path_1e-16_ohm_m2": 20.0, "lowest_plasma_frequency_eV": 2.23, "highest_plasma_frequency_eV": 3.63, "resistivity_times_mean_free_path_along_best_axis_1e-16_ohm_m2": 12.0, "resistivity_times_mean_free_path_along_worst_axis_1e-16_ohm_m2": 29.8}, "structure": {"cell": {"a": 6.764, "c": 4.006}, "sites": [["Zr", "4g", 0.1693, 0.6693, 0], ["Ag", "2b", 0, 0, 0.5], ["Zn", "4h", 0.3695, 0.8695, 0.5]], "relaxed_in": "r²SCAN", "starting_structure": "a calculated one from the Alexandria database"}, "ground_state": {"method": "r²SCAN", "program": "dft", "energy_above_hull_meV_per_atom": 38, "magnetic_order": "none"}, "notes_on_the_results": {"notes": ["The plasma frequency is 2.23 eV in the ab plane and 3.63 along c, with a root mean square of 2.77. On their own k-mesh, these sums have 0.62 states per eV and atom at the Fermi level.", "The resistivity times λ is 29.8 × 10⁻¹⁶ Ω m² in the ab plane and 12.0 along c, with a harmonic mean of 20.0."]}, "run_times": {"this_property": ["r²SCAN single point with band energies (10 atoms, 224 k-points, bands at 54 k-points): 15 s on 4 vCPUs (AMD EPYC).", "r²SCAN single point with band energies, 6 runs (10 atoms, 224 k-points): from 10 s (bands at 120 k-points) to 22 s (bands at 740 k-points) on 16 vCPUs (AMD EPYC), summing to 89 s.", "BoltzTraP2, band interpolation and Boltzmann transport, 4 runs (10 atoms): from 2 s (10 bands, 54 irreducible k-points) to 6 s (10 bands, 740 irreducible k-points) on 4 vCPUs (Intel Xeon), summing to 14 s.", "Together these used 26 vCPU-minutes."]}}